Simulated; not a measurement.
{"formula": "Zr4Fe5Al", "space_group": "P4/mmm", "property": "electric field gradients and quadrupole couplings", "method": {"name": "r²SCAN", "program": "dft", "known_error": "In our tests on 74 crystals, none a known magnet or with a U, 83 quadrupole couplings lay typically 10% from the measured ones, but small ones can be far off, and in four salts with nearly degenerate d orbitals Fe's Mössbauer splittings were mostly 1.6 to 3 times too large."}, "notes": ["The gradients are for atoms at rest. Vzz is the tensor's principal value of largest size. A coupling is the size of eQVzz/h, for the isotope's tabulated quadrupole moment Q (Stone, IAEA, INDC(NDS)-0833, 2021). A site's number counts its element's sites in the structure's order.", "The gradients are those of the magnetic state, whose order, uneven filling of the orbitals or slight distortion can give a site a gradient or an asymmetry that the structure's symmetry forbids. Where it makes a site's atoms differ, the largest is given. An NQR line leaves out the hyperfine field of that order, which would split it.", "The remaining notes are on the crystal's structure and ground state.", "r²SCAN puts the magnetic metals Cr, Fe and Co too low in energy beside many of their compounds, so one that has been made can seem unstable, most of all where that element is among its competing phases.", "r²SCAN can give a metal moments that are too large, or that the real one lacks, and can choose the wrong order."], "values": {"sites": {"Zr1": {"Vzz_1e21_V_per_m2": 1.57, "asymmetry": 0.0, "isotope": "91Zr", "quadrupole_coupling_size_MHz": 6.67, "highest_NQR_line_MHz": 2.0}, "Zr2": {"Vzz_1e21_V_per_m2": 0.93, "asymmetry": 0.0, "isotope": "91Zr", "quadrupole_coupling_size_MHz": 3.97, "highest_NQR_line_MHz": 1.19}, "Fe1": {"Vzz_1e21_V_per_m2": -0.7, "asymmetry": 0.0}, "Fe2": {"Vzz_1e21_V_per_m2": -0.28, "asymmetry": 0.0}, "Fe3": {"Vzz_1e21_V_per_m2": -0.6, "asymmetry": 0.0}, "Al": {"Vzz_1e21_V_per_m2": -0.34, "asymmetry": 0.0, "Vzz_axis": "along c", "isotope": "27Al", "quadrupole_coupling_size_MHz": 1.22, "highest_NQR_line_MHz": 0.366}}}, "structure": {"cell": {"a": 3.207, "c": 15.214}, "sites": [["Zr", "2g", 0, 0, 0.1033], ["Zr", "2g", 0, 0, 0.3096], ["Fe", "1c", 0.5, 0.5, 0], ["Fe", "2h", 0.5, 0.5, 0.2081], ["Fe", "2h", 0.5, 0.5, 0.422], ["Al", "1b", 0, 0, 0.5]], "relaxed_in": "r²SCAN", "starting_structure": "a guess, made by putting other elements into a known structure and scaling its cell"}, "ground_state": {"method": "r²SCAN", "program": "dft", "energy_above_hull_meV_per_atom": 203, "magnetic_order": "ferrimagnetic"}, "notes_on_the_results": {"notes": ["By Löwdin's projections, Al's p orbital along the axis of Vzz holds 0.89 electrons, and the two across it 0.84 each on average. These counts move charge from anions to cations, so they compare only between sites with like neighbours, and to about 0.03 electron. In our tests an imbalance of under 0.2 electron followed the gradient poorly.", "At Zr1, Zr2, Fe1, Fe2 and Fe3, a coarser mesh of k-points may change the gradient by up to a quarter, or by 0.04 × 10²¹ V/m² where it is small."]}, "run_times": {"this_property": ["r²SCAN single point with electric field gradients, 2 runs (10 atoms, spin-polarised): 67 s (1,176 k-points) and 3.6 min (2,592 k-points) on 16 vCPUs (Intel Xeon).", "r²SCAN single point (10 atoms, 576 k-points, spin-polarised): 55 s on 16 vCPUs (Intel Xeon).", "Together these used 90 vCPU-minutes."]}}